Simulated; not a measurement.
{"formula": "Hf5Ru4Al", "space_group": "P4/mmm", "property": "optical response and colour of a metal", "method": {"name": "r²SCAN", "program": "dft", "known_error": "In our tests on 21 metals, its reflectance near 633 nm missed the measured one by 4 percentage points in the median, but by 19 to 28 in copper, TiN and AuAl₂, and in an earlier test by 38 in VN."}, "notes": ["The spectrum is that of independent particles, without local fields or spin–orbit coupling. The free electrons' damping isn't calculated, but taken as 0.1 eV. The transitions between bands are smeared by 0.1 eV, and their lifetimes, which would smooth peaks and dips, are left out.", "A reflectance is a flat surface's at normal incidence, and the colour is that of its mirror reflection in daylight. They and ε are means over polarisations. The film is free-standing and has that mean ε, and the sunlight is AM1.5G. The sphere is far smaller than the wavelength, and a value for a range is a mean over photon energy.", "The lowest plasmon is taken as the first energy at which ε₁ rises through zero with an ε₂ under 2, or under 5 if that zero is sharp. The strongest peak of energy loss can lie far higher. Over 8 eV ε₁ often grazes zero, so the plasmon can be many eV wide, and another zero could have counted. Its energy hasn't been tested against measurement."], "structure": {"cell": {"a": 3.248, "c": 16.287}, "sites": [["Hf", "1a", 0, 0, 0], ["Hf", "2g", 0, 0, 0.1967], ["Hf", "2g", 0, 0, 0.3921], ["Ru", "2h", 0.5, 0.5, 0.0988], ["Ru", "2h", 0.5, 0.5, 0.2973], ["Al", "1d", 0.5, 0.5, 0.5]], "relaxed_in": "r²SCAN", "starting_structure": "a calculated one from the Alexandria database"}, "values": {"unscreened_plasma_energy_of_free_electrons_eV": 2.7, "least_unscreened_plasma_energy_over_polarisations_eV": 2.38, "polarisation_of_plasmon_and_onset": "across c", "lowest_plasmon_eV": 15.5, "interband_onset_eV": null, "reflectance_percent": {"450 nm": 49, "550 nm": 52, "633 nm": 52, "650 nm": 53}, "permittivity_at_633_nm": {"ε1": 8.3, "ε2": 24}, "interband_ε2": {"0.5 eV": 67, "0.75 eV": 41, "1 eV": 31, "1.25 eV": 25, "1.5 eV": 23, "2 eV": 23, "3 eV": 18, "5 eV": 13}, "colour_CIELAB": {"L*": 77, "a*": -1, "b*": 3, "C*": 3}, "sunlight_absorbed_by_an_opaque_piece_percent": 46, "daylight_through_a_10_nm_film_percent": 19, "width_of_hyperbolic_range_eV": 0.0, "absorption_of_a_small_sphere_in_water_um2_per_um3": {"400 to 700 nm": 11, "700 to 1350 nm": 4.5}, "mean_interband_ε2_from_800_to_2500_nm": 34}, "ground_state": {"method": "r²SCAN", "program": "dft", "energy_above_hull_meV_per_atom": 63, "magnetic_order": "none"}, "notes_on_the_results": {"notes": ["The free electrons' plasma energy is 2.70 eV (2.8 across c and 2.4 along c). The plasmon is given for light polarised across c, where the crystal conducts best. That polarisation's ε₁ first rises through zero at 0.88 eV, but with an ε₂ of 31 that is too damped to count as a plasmon. The lowest zero that is sharp, or has little loss, is the plasmon at 15.50 eV.", "For light polarised across c, the ε₂ of the transitions between bands is already over 1 at 0.3 eV, the lowest energy that is looked at, so no onset is given. A clear window, in which it stays under 1 just above the plasmon, is looked for only where the plasmon lies under 5 eV.", "The absorption of a small sphere of it in water has no strong, clear peak between 0.5 and 5 eV, but rises to 42 μm² per μm³ by 5 eV. The sphere's plasmon needs ε₁ near −3.5 and a small ε₂.", "From 0.72 eV to 0.87 eV, ε₁ is negative for one polarisation and positive for another, and that is the widest of several such stretches. But to count as hyperbolic it has to be larger in size than ε₂ in both, and no such range is 0.05 eV wide. Within that stretch it comes nearest at 0.80 eV, where ε is −4.0 + 37i across c and 4.6 + 41i along c."]}, "run_times": {"this_property": ["r²SCAN single point with independent-particle optics (10 atoms, 507 k-points, 197 bands, k·p interpolation between the k-points): 3.1 min on 4 vCPUs (AMD EPYC)."]}}